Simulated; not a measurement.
{"formula": "ZnCoO3", "space_group": "P-1", "property": "magnetocrystalline anisotropy and orbital moments", "method": {"name": "r²SCAN with spin–orbit coupling, by second variation with a local stand-in for r²SCAN's exchange–correlation kernel in the spins' response", "program": "dft", "known_error": "Our tests hardly cover such a crystal, and so don't give its error."}, "notes": ["Orbital moments are means over a site's atoms, within atomic spheres, in second variation, and positive where parallel to the atom's spin.", "The finest k-mesh has 1,440 points, with 63 empty bands and a smearing of 0.05 eV.", "An element's sites are numbered as they come in the structure.", "The remaining notes are on the crystal's structure and ground state.", "In our tests on oxides, the gap in r²SCAN with a U missed measured ones by 0.5 eV on average, and was about as often too wide as too narrow.", "r²SCAN+U can choose the wrong magnetic order, or give one to a crystal that really has none.", "With a U, an order of the d orbitals can distort a crystal far more than it really does."], "caution": "Some of these results are doubtful; see the notes after them.", "values": {"anisotropy_constant_MJ_per_m3": 0.52, "anisotropy_energy_meV_per_magnetic_atom": 0.15, "easy_axis": "[0.73 1 −0.98]", "hard_axis": "[0.99 1 0.89]", "direction_is_clear_of_the_known_error": null, "orbital_moments_μB": {"spins along [0.73 1 −0.98]": {"Co": -0.005, "O1": 0.004, "O3": 0.005}, "spins along [1 −0.45 0.26]": {"Co": 0.041, "O1": 0.0, "O3": 0.002}}}, "structure": {"cell": {"a": 4.873, "b": 4.875, "c": 5.323, "alpha": 91.77, "beta": 116, "gamma": 118.99}, "sites": [["Zn", "2i", 0.2425, 0.3686, 0.1], ["Co", "2i", 0.185, 0.8363, 0.5186], ["O", "2i", 0.0152, 0.5598, 0.7341], ["O", "2i", 0.2704, 0.2148, 0.7295], ["O", "2i", 0.3455, 0.054, 0.2748]], "relaxed_in": "r²SCAN+U (U = 2.3 eV on Co)", "starting_structure": "a calculated one from the Materials Project"}, "ground_state": {"method": "r²SCAN+U", "program": "dft", "energy_above_hull_meV_per_atom": 142, "magnetic_order": "antiferromagnetic"}, "notes_on_the_results": {"notes": ["In the calculated order, spins are opposed in all of the Co–Co pairs at 2.80 Å and in all at 2.82 Å. The real crystal's pattern can be another.", "These values may be far off, even in sign, since it is an insulator whose Co has 3 of one spin's d orbitals, and 2 of the other's, over 80% full.", "Spin–orbit coupling is added to the collinear state by second variation. In r²SCAN the spin moments within atomic spheres are Co ±0.73, O1 ±0.08, O3 ±0.13 μB. This calculation leaves out the U, so its moments and gap differ from the ground state's. Without spin–orbit coupling, and on a rough k-mesh, the gap is about 0.3 eV.", "The easiest direction comes out as [0.73 1 −0.98]. Spins along [1 −0.45 0.26] cost 0.155 meV per magnetic atom more, and along [0.99 1 0.89], the hardest, 0.285. The barrier between the first two is K = 0.52 MJ/m³, to within about 0.02 from the k-points and their smearing. In our tests on insulators semilocal functionals have missed by as much as this K, so which direction is easiest is in some doubt.", "In meV per magnetic atom, the energy along [1 −0.45 0.26] less that along [0.73 1 −0.98] is made of +0.161 from spin–orbit coupling in second variation and −0.006 from the dipolar fields of every atom's moment, an anion's too (without a sample's shape). Half the change in each element's spin–orbit energy is Zn −0.005, Co +0.148, O +0.003. That splits what two elements cause together equally between them, and would add up to the first part if second order were exact.", "The DFT code's own check of how the spins respond is poor here, so second variation may be far off a self-consistent result.", "The anisotropy is for 0 K, and includes the dipolar energy. We haven't tested the orbital moments against measurements. The anisotropy belongs to the distorted crystal, and can be quite different in space group R-3, with which the relaxation began.", "The remaining notes are on the crystal's structure and ground state.", "The crystal's relaxation began in space group R-3 with 10 atoms in the primitive cell, and didn't keep that symmetry."]}, "run_times": {"this_property": ["r²SCAN single point with force-theorem magnetic anisotropy, 6 runs (10 atoms, spin-polarised): from 23 s (5×5×5 k-mesh) to 5.2 min (180 k-points, 1,440-point k-mesh for the non-self-consistent bands) on 16 vCPUs, summing to 10 min.", "pymatgen, Ewald sums of magnetic dipoles: 2 s on 4 vCPUs (Intel Xeon).", "Together these used 2.8 vCPU-hours."]}}